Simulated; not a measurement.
{"molecule": "Co(CO)", "what": "The cross section and rate for the ionisation of carbonylcobalt by electrons, with its polarisability, in the gas", "formula": "CCoO", "ligands": {"CO": "carbonyl"}, "about": "Each species is calculated as one molecule in vacuum, in its lowest form found. Molecules are chosen to fill series, and some have never been made.", "series": ["The ions of M(CO), in the gas", "The ions of CoL (L neutral), in the gas", "The ions of Co(CO)ₙ, in the gas"], "method": {"structure": "The lowest form found of the neutral, a doublet, from starts that the learned potential OrbMol-v2 proposed. It was relaxed in ωB97X-D3(BJ), in PySCF.", "cross_section": "The binary-encounter-Bethe (BEB) model of Kim and Rudd (Phys. Rev. A 50, 3954), a formula with no fitted constant, on the binding and kinetic energies of Hartree–Fock orbitals from PySCF 2.15.1. Those are in def2-TZVP. The level with the largest share (51%) of the orbital that ωB97X-D3(BJ)'s ion lacks is moved to ωB97M-V's vertical ionisation energy, as is any that lies above that, and the others keep Hartree–Fock's energies, which are often too deep. The rates depend strongly on those levels, so they're rougher than the peak. It's the total over all the ions that a collision gives, but leaves out excitation followed by autoionisation. Orbitals of like energies are listed together. Atoms beyond Ne have that basis uncontracted, and SBKJC core potentials, after Huo and Kim (Chem. Phys. Lett. 319, 576). Ionisation from those cores is left out.", "on_G₀W₀'s_levels": "The same sum, on ωB97X-D3(BJ)'s orbitals in that basis, with their binding energies from PySCF's G₀W₀ (density-fitted, by analytic continuation), and with no level moved. Each estimates a band of the photoelectron spectrum, without spin–orbit coupling, though beyond about 20 eV a real band often breaks up into satellites. Levels that DFT puts deeper than 40 eV only keep DFT's energies, and are marked so. A level's make-up is Löwdin's, in the free atoms' orbitals. Each spin has levels of its own, which only roughly stand for the ion's multiplets.", "dipole_and_polarisability": "ωB97M-V without its VV10 term, in PySCF, with all electrons in x2c-TZVPPall and diffuse functions. The polarisability is the electronic part alone, from the dipole in small static fields."}, "checks_against_measurements": ["On 1 measured peak cross section of a transition metal's compound, BEB on Hartree–Fock's levels is off by 0.30 Å² (2.0%), but that is too few to judge. BEB on G₀W₀'s levels is off by 9.7%.", "The rates, and the cross sections away from the peak, aren't checked.", "On 23 measured first photoelectron bands of transition metals' compounds (mostly closed shells), G₀W₀ is off by a mean of 0.25 eV (2.6%) and at most 0.7 eV, which passes the limit of 5% that was set beforehand. Their deeper levels aren't checked.", "On 16 measured polarisabilities (of hydrides, halides, three metallocenes and OsO4), ωB97M-V is off by a mean of 0.31 Å³ (3.6%), which passes the limit of 6% that was set beforehand, as do its trends. It had no case like this one, so this counts as unchecked."], "doubts": ["Some of these results are doubtful; see the notes after them."], "vertical_ionisation_energy_eV": {"ωB97M-V": 6.92, "PBE0-D3(BJ)": 6.99, "r²SCAN-D4": 7.31, "B2GP-PLYP-D3(BJ)": 6.84, "CCSD(T)": 7.1}, "Hartree–Fock_orbitals_[binding_eV,kinetic_eV,electrons]": [[5.9, 10.9, 1, "moved to the ionisation energy"], [10.9, 162.6, 2], [12.6, 201.2, 1], [13.8, 148.0, 1], [14.7, 193.8, 2], [14.9, 213.4, 1], [16.2, 217.3, 1], [17.6, 63.7, 2], [18.1, 55.4, 2], [18.6, 54.0, 1], [19.3, 104.1, 1], [22.5, 70.7, 2], [41.3, 77.5, 2], [76.0, 113.1, 3], [83.4, 115.2, 3], [119.7, 59.9, 1], [125.9, 60.5, 1], [309.8, 436.1, 2], [562.5, 794.5, 2]], "BEB_cross_section_Å²": {"8 eV": 0.312, "10 eV": 0.856, "12 eV": 1.32, "15 eV": 1.9, "20 eV": 2.79, "30 eV": 4.26, "50 eV": 5.53, "70 eV": 5.9, "100 eV": 5.94, "200 eV": 5.2, "500 eV": 3.45, "1000 eV": 2.22}, "its_peak": {"eV": 88, "Å²": 5.96}, "BEB_rate_coefficient_for_Maxwellian_electrons_m³_per_s": {"kT = 2 eV": {"with_the_methods'_highest_and_lowest_ionisation_energies": [6.5e-16, 9.1e-16]}, "kT = 3 eV": {"with_the_methods'_highest_and_lowest_ionisation_energies": [3e-15, 3.9e-15]}, "kT = 5 eV": {"with_the_methods'_highest_and_lowest_ionisation_energies": [1.2e-14, 1.5e-14]}, "kT = 10 eV": {"with_the_methods'_highest_and_lowest_ionisation_energies": [4.7e-14, 5.1e-14]}}, "on_G₀W₀'s_levels": {"G₀W₀_levels_[binding_eV,kinetic_eV,electrons,make-up]": [[6.6, 84.2, 1, "58% Co 4s, 41% Co 3d"], [7.9, 165.7, 2, "82% Co 3d"], [7.9, 202.3, 1, "99% Co 3d"], [8.3, 157.5, 1, "71% Co 3d"], [8.9, 208.9, 1, "100% Co 3d"], [9.0, 187.3, 2, "89% Co 3d"], [9.7, 213.5, 1, "100% Co 3d"], [15.2, 72.7, 1, "26% O 2p, 23% C 2p"], [15.4, 56.4, 5, "57% O 2p, 29% C 2p"], [18.6, 69.8, 2, "46% O 2p, 24% C 2s"], [34.3, 78.5, 2, "58% O 2s"], [66.1, 113.3, 3, "100% Co 3p", "DFT's"], [68.5, 114.2, 3, "100% Co 3p", "DFT's"], [104.2, 59.7, 1, "98% Co 3s", "DFT's"], [106.4, 60.1, 1, "98% Co 3s", "DFT's"], [282.3, 435.4, 2, "99% C 1s", "DFT's"], [524.7, 793.7, 2, "100% O 1s", "DFT's"]], "BEB_cross_section_Å²": {"8 eV": 0.124, "10 eV": 0.591, "12 eV": 1.14, "15 eV": 1.84, "20 eV": 3.22, "30 eV": 5.25, "50 eV": 7.16, "70 eV": 7.84, "100 eV": 8.08, "200 eV": 7.26, "500 eV": 4.86, "1000 eV": 3.13}, "its_peak": {"eV": 98, "Å²": 8.08}, "BEB_rate_coefficient_for_Maxwellian_electrons_m³_per_s": {"kT = 2 eV": 6.4e-16, "kT = 3 eV": 3.2e-15, "kT = 10 eV": 5.9e-14}}, "in_ωB97M-V": {"dipole_moment_D": 2.51, "mean_polarisability_Å³": "It has no value, since the dipole didn't change linearly with the field."}, "atoms_in_ωB97X-D3(BJ)_Å": "Co 0.000 0.000 0.000; C -0.950 -1.378 -0.319; O -1.589 -2.305 -0.535", "notes_on_the_results": {"doubts": ["Hartree–Fock's electronic state is only partly like DFT's, so the sum on its levels is rougher than usual.", "In ωB97M-V, Co(CO) is a mixture of spins (⟨S²⟩ is 0.99, against 0.75 for a pure doublet), and no energy is corrected for that."]}, "run_times": ["ωB97X-D3(BJ) relaxations of a neutral species, with its vibrations, and its single points in four functionals and with spin–orbit coupling, and its ions at that structure, its Hartree–Fock orbitals and its dipole in small fields, in PySCF (3 atoms): 348 s on 4 vCPUs (AMD EPYC).", "ωB97X-D3(BJ) single points of a neutral and its cation, with the neutral's Hartree–Fock orbitals and G0W0 levels, in PySCF (3 atoms): 48 s on 4 vCPUs (AMD EPYC)."]}